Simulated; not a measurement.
{"formula": "MoO(OH)", "space_group": "P2_1/m", "property": "a calculation that gave no result", "of": {"calculation": "magnetocrystalline anisotropy", "settings": {"functional": "r2SCAN", "self-consistent": false}}, "method": {"name": "magnetocrystalline anisotropy, for the crystal as relaxed in r²SCAN+U+rVV10 (U = 2.7 eV on Mo)", "program": "dft"}, "notes": ["The remaining notes are on the crystal's structure and ground state.", "r²SCAN+U+rVV10 can choose the wrong magnetic order, or give one to a crystal that really has none."], "caution": "The crystal's structure or ground state is in some doubt; see the notes after the results.", "structure": {"cell": {"a": 4.877, "b": 3.303, "c": 5.554, "beta": 111.36}, "sites": [["Mo", "2e", 0.003, 0.25, 0.2433], ["O", "2e", 0.2274, 0.25, 0.661], ["O", "2e", 0.7752, 0.25, 0.8392], ["H", "2e", 0.4568, 0.25, 0.7361]], "relaxed_in": "r²SCAN+U+rVV10 (U = 2.7 eV on Mo)", "starting_structure": "a calculated one from the Alexandria database"}, "ground_state": {"method": "r²SCAN+U+rVV10", "program": "dft", "energy_above_hull_meV_per_atom": 0, "magnetic_order": "antiferromagnetic"}, "notes_on_the_results": {"notes": ["The anisotropy is not settled, since second variation couldn't be solved, and self-consistent runs alone aren't made for an order of so low a symmetry. The finest k-mesh has 70 points, with a smearing of 0.05 eV.", "The remaining notes are on the crystal's structure and ground state.", "A U works against bonds between atoms of Mo or W, and favours moments in their place. In this crystal, atoms of Mo or W have moments, and their polyhedra share edges or faces. Not all such neighbours really bond. But if these do, their moments, their couplings and the gap may be false, and a form with shorter bonds may be more stable. An oxide may also seem much more stable than it is: of 36 with such moments, the U lowered the energy above the hull in 28, and by over 100 meV per atom in 11.", "The gap in r²SCAN+U+rVV10 may be too narrow, but a U on Mo or W can also open a gap in a crystal that is really a metal."]}, "run_times": {"this_calculation": ["r²SCAN single point with force-theorem magnetic anisotropy, stopped by an error (16 atoms, 70 k-points, spin-polarised): 12 s on 16 vCPUs (AMD EPYC).", "r²SCAN single point (16 atoms, 70 k-points, spin-polarised): 26 s on 4 vCPUs (Intel Xeon).", "pymatgen, Ewald sums of magnetic dipoles: 1 s on 4 vCPUs (AMD EPYC).", "Together these used 5.0 vCPU-minutes."]}}